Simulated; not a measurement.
{"formula": "Cs3TlF6", "space_group": "I4/mmm", "property": "orbital make-up of the electronic states", "method": {"name": "r²SCAN, with Löwdin's projections of the states", "program": "our DFT code", "known_error": "In our tests on 61 crystals, our DFT code and VASP agreed within 0.05 eV on a centre and 1 point on a share nine times in ten, but another choice of orbitals often changes a share by 10 to 60% of itself, and typically moves a centre by 0.1 eV, or by 0.3 for an early metal's d and 0.7 for a metal's p."}, "notes": ["Our DFT code projects the states on free atoms' orbitals, made orthogonal by Löwdin's method, and our own script averages over energy, so counts and shares are approximate.", "A shell's centre is the mean energy of the middle 80% of its filled states, over all its element's atoms, and its marks are the means around their 10% and 90% points. Its count includes its share of the bonds, so a formally empty shell has one too.", "What a shell has below the lowest energy that is counted, as in the 2s bands of N, O and F, is left out, so its count can be short.", "Energies are from the valence-band top, and states are counted down to −12 eV, or −17 for Cs 5p and Tl 6s. A shell may have gaps between its marks, so its centre is a mean and needn't be a level. Weight in a distant band can pull a mark far out, and the centre too.", "The shares of the highest filled and the lowest empty state are means over any states that are degenerate with them. Those within 0.3 eV can differ, since a flatter band nearby can outweigh that state.", "The rest of the states lies in shells that aren't named, such as most elements' outer s, or in no orbital, as between the atoms. At the lowest empty state it is so large that the named shells are a poor description. Most metals' empty p shells aren't projected on, so their neighbours' counts and shares take in part of that weight.", "The empty d shell of Cs isn't projected on, so the other atoms' shares take in part of that weight.", "These states are calculated without spin–orbit coupling, which would split Cs 5p and Tl 6p.", "The remaining notes are on the crystal's structure and ground state.", "A real form can lie above another if it is made at high pressure or temperature. DFT can also misrank two forms, as r²SCAN puts rutile above anatase, and hcp Co above bcc.", "The gap of a halide in r²SCAN is typically 25 to 35% too narrow, by our tests."], "structure": {"cell": {"a": 6.884, "c": 10.311}, "sites": [["Cs", "2a", 0, 0, 0], ["Cs", "4d", 0, 0.5, 0.25], ["Tl", "2b", 0, 0, 0.5], ["F", "4e", 0, 0, 0.2795], ["F", "8j", 0.1905, 0.5, 0]], "relaxed_in": "r²SCAN", "starting_structure": "a calculated one from the Materials Project"}, "values": {"filled_shells": {"Cs 5p": {"electrons_per_atom": 5.9, "centre_eV": -5.84, "lower_mark_eV": -6.4, "upper_mark_eV": -5.1}, "Tl 6s": {"electrons_per_atom": 0.6, "centre_eV": -4.53, "lower_mark_eV": -5.1, "upper_mark_eV": -4.4}, "Tl 6p": {"electrons_per_atom": 0.5, "centre_eV": -2.49, "lower_mark_eV": -4.4, "upper_mark_eV": -2.0}, "F 2p": {"electrons_per_atom": 5.7, "centre_eV": -1.53, "lower_mark_eV": -3.3, "upper_mark_eV": -0.8}}, "shares_within_0.3_eV_of_the_valence_band_top_percent": {"F 2p": 89, "the rest": 11}, "shares_within_0.3_eV_of_the_conduction_band_bottom_percent": {"Tl 6s": 37, "F 2p": 25, "the rest": 39}, "shares_of_the_highest_filled_state_percent": {"F 2p": 89, "the rest": 11}, "shares_of_the_lowest_empty_state_percent": {"Tl 6s": 33, "F 2p": 22, "the rest": 45}}, "ground_state": {"method": "r²SCAN", "program": "our DFT code", "energy_above_hull_meV_per_atom": 66, "magnetic_order": "none"}, "notes_on_the_results": {"notes": ["The highest energy at which Cs 5p holds most of the states is −5.32 eV, and the next band begins 0.45 eV above that.", "The remaining notes are on the crystal's structure and ground state.", "The crystal lies 66 meV per atom above another structure of this formula, one from OQMD in space group P2_1/c."]}, "run_times": {"this_property": ["Our DFT code, r²SCAN single point with density of states (10 atoms, 5×5×5 k-mesh, 11×11×11 k-mesh for the density of states): 16 s on 16 vCPUs (AMD EPYC)."]}}